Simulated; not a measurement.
{"formula": "GaAlS3", "space_group": "Cc", "property": "Seebeck coefficient against doping and temperature", "of": {"carriers": "holes"}, "method": {"name": "Boltzmann equation at a constant relaxation time, on HSE06's bands with spin–orbit coupling, as our own script fitted them to its levels and r²SCAN's", "program": "The DFT code and BoltzTraP2 26.3.1", "known_error": "In our only tests with gaps over 1 eV in r²SCAN, on three oxides and TiCoSb, whose gaps reach 2.2 eV, it fell short of all 14 measured coefficients, typically by a third."}, "notes": ["BoltzTraP2 interpolated the bands from 281 k-points that symmetry leaves distinct, and misses further points near the edges by about 1 meV.", "Each mass is that of one parabolic band with as many holes and the same conductivity or Seebeck coefficient.", "While one sign of carrier conducts, the coefficient depends on how the relaxation time changes with energy, and not on its length. The second set of values has scattering in proportion to the density of states, which in doped crystals missed measurements by more, nearly always falling short, and sometimes had the wrong sign.", "The highest power factor is sought among the dopings of 10¹⁷ to 10²¹ per cm³ that give the coefficient the carriers' own sign, and leave the Fermi level within 0.5 eV of the gap.", "Doping only moves the Fermi level in the static crystal's bands, which is crude at 10²¹ per cm³. Phonon drag and polarons are left out, and whether the crystal can be so doped or so heated isn't calculated.", "The remaining notes are on the crystal's structure and ground state.", "The gap in r²SCAN is typically 20 to 30% too narrow, by our tests."], "caution": "Some of these results are doubtful; see the notes after them.", "structure": {"cell": {"a": 11.277, "b": 6.476, "c": 7.04, "beta": 121.31}, "sites": [["Ga", "4a", 0, 0.0996, 0], ["Al", "4a", 0.1583, 0.4325, 0.4885], ["S", "4a", 0.127, 0.09, 0.3844], ["S", "4a", 0.2933, 0.4208, 0.8701], ["S", "4a", 0.4588, 0.0887, 0.3562]], "relaxed_in": "r²SCAN", "starting_structure": "a calculated one, made by putting other elements into a structure from the Materials Project or the Crystallography Open Database and relaxing it with the learned potential PET-OMat"}, "values": {"net_doping_per_cm3": [1e+18, 1e+19, 1e+20, 1e+21], "seebeck_coefficient_microvolt_per_K": {"300 K": [633, 435, 241, 83], "600 K": [716, 517, 320, 135], "900 K": [754, 556, 358, 164]}, "seebeck_coefficient_with_scattering_by_density_of_states_microvolt_per_K": {"300 K": [586, 388, 195, 53], "600 K": [680, 482, 287, 125], "900 K": [740, 542, 346, 167]}, "seebeck_coefficient_by_axis_microvolt_per_K": {"best conducting": {"300 K": [635, 437, 243, 88], "600 K": [721, 523, 326, 142], "900 K": [760, 562, 364, 169]}, "second": {"300 K": [614, 416, 220, 46], "600 K": [679, 481, 283, 89], "900 K": [713, 515, 316, 119]}, "third": {"300 K": [644, 446, 248, 58], "600 K": [694, 495, 296, 94], "900 K": [718, 520, 321, 118]}}, "conductivity_over_relaxation_time_1e18_per_ohm_m_s": {"300 K": [0.019, 0.18, 1.8, 15], "600 K": [0.015, 0.15, 1.5, 13], "900 K": [0.013, 0.13, 1.3, 12]}, "conductivity_over_relaxation_time_by_axis_1e18_per_ohm_m_s": {"best conducting": {"300 K": [0.045, 0.45, 4.4, 37], "600 K": [0.039, 0.39, 3.8, 35], "900 K": [0.035, 0.35, 3.5, 33]}, "second": {"300 K": [0.0068, 0.068, 0.65, 4.0], "600 K": [0.0045, 0.045, 0.43, 3.0], "900 K": [0.0033, 0.033, 0.32, 2.5]}, "third": {"300 K": [0.0033, 0.033, 0.33, 2.7], "600 K": [0.0026, 0.026, 0.26, 2.0], "900 K": [0.002, 0.02, 0.2, 1.6]}}, "fermi_level_below_the_valence_band_top_eV": {"300 K": [-0.13, -0.07, -0.01, 0.1], "600 K": [-0.32, -0.2, -0.07, 0.08], "900 K": [-0.52, -0.34, -0.16, 0.05]}, "conductivity_mass_in_electron_masses": {"300 K": [1.5, 1.5, 1.6, 1.9], "600 K": [1.8, 1.8, 1.9, 2.1], "900 K": [2.1, 2.1, 2.1, 2.3]}, "seebeck_mass_in_electron_masses": {"300 K": [2.9, 2.9, 2.9, 2.9], "600 K": [2.8, 2.8, 2.8, 2.6], "900 K": [2.5, 2.5, 2.5, 2.3]}, "highest_power_factor_over_relaxation_time_1e10_W_per_m_K2_s": {"300 K": 13, "600 K": 26, "900 K": 33}, "doping_at_that_power_factor_per_cm3": {"300 K": 3e+20, "600 K": 7e+20, "900 K": 8e+20}, "seebeck_coefficient_at_that_power_factor_microvolt_per_K": {"300 K": 153, "600 K": 167, "900 K": 180}, "gap_of_these_bands_eV": 3.36}, "ground_state": {"method": "r²SCAN", "program": "dft", "energy_above_hull_meV_per_atom": 10, "magnetic_order": "none"}, "notes_on_the_results": {"notes": ["The bands are r²SCAN's, corrected by a fit to HSE06's own levels at 53 k-points. Near the edges the fit misses a point that is left out of it by about 7 meV, on average.", "The bands have a gap of 3.36 eV, against a gap of 2.76 eV in r²SCAN with spin–orbit coupling.", "Within 0.3 eV of their top, the valence bands have maxima at Γ (one valley).", "The values without an axis are for grains of all orientations side by side. In so low a symmetry the axes are the conductivity's principal ones, which are found anew at each doping and temperature. It can conduct under 5% as well along the third as it does at best, so the coefficient there is of little use.", "The remaining notes are on the crystal's structure and ground state.", "The crystal lies 10 meV per atom above another structure of this formula, one built by analogy with a form of GaCrSe₃, in space group Pnma."]}, "run_times": {"this_property": ["r²SCAN+SOC single point with band energies, 7 runs (10 atoms, 48 k-points): from 6 s (bands at 8 k-points) to 35 s (bands at 114 k-points) on 16 vCPUs (AMD EPYC), summing to 2.1 min.", "Gaussian-process model of a hybrid's correction to the bands, 3 runs: 1 to 2 s each on 4 vCPUs, summing to 5 s.", "HSE06+SOC single point with band energies, 2 runs (10 atoms, 3×3×3 k-mesh, light settings): 2.2 min (bands at 24 k-points) and 2.5 min (bands at 19 k-points) on 16 vCPUs (AMD EPYC).", "BoltzTraP2, band interpolation and Boltzmann transport (10 atoms, 14 bands, 281 irreducible k-points): 8 s on 4 vCPUs (Intel Xeon).", "BoltzTraP2, band interpolation and search for valleys (10 atoms, 14 bands, 281 irreducible k-points): 4 s on 4 vCPUs (Intel Xeon).", "Together these used 1.8 vCPU-hours."]}}